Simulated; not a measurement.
{"formula": "Ni6GaGe", "space_group": "P4/mmm", "property": "relaxed structure and formation energy", "method": {"name": "r²SCAN", "program": "dft", "known_error": "On magnetic metals in our tests, it missed measured formation enthalpies by 0.08 eV per atom and volumes by 2% on average. Its competing phases and elements may have used any of our builds. Put on one zero, their energies agreed within 0.13 meV per atom in nine of ten, but about one magnetic run in fifty ended in another state."}, "notes": ["A learned potential took the relaxation's first steps, and DFT finished it. No distortion of lower symmetry was looked for, except any that an order of spins or orbitals brings, so the crystal may be unstable against one.", "The hull is built from a list of measured and predicted phases of these elements, in the same method. Most of those were relaxed by a learned potential and then loosely by DFT, which in a few left the potential's cell as it was.", "In our tests the cohesive energies of 22 transition metals missed by 0.4 eV per atom on average, and a compound carries its elements' errors in proportion.", "The states at the Fermi level are averaged over about 0.1 eV.", "A label such as Ni1 counts that element's sites, in the structure's order.", "The formation energy is relative to ferromagnetic fcc Ni, α-Ga and diamond Ge.", "The relaxed crystal is itself among the listed phases, one from the Materials Project."], "caution": "Some of these results are doubtful; see the notes after them.", "structure": {"cell": {"a": 3.536, "c": 7.073}, "sites": [["Ni", "1a", 0, 0, 0], ["Ni", "1b", 0, 0, 0.5], ["Ni", "4i", 0, 0.5, 0.2512], ["Ga", "1c", 0.5, 0.5, 0], ["Ge", "1d", 0.5, 0.5, 0.5]], "relaxed_in": "r²SCAN", "before_relaxation": {"source": "a calculated one from the Materials Project", "space_group": "P4/mmm", "cell": {"a": 3.534, "c": 7.071}, "sites": [["Ni", "1a", 0, 0, 0], ["Ni", "1b", 0, 0, 0.5], ["Ni", "4i", 0, 0.5, 0.2515], ["Ga", "1c", 0.5, 0.5, 0], ["Ge", "1d", 0.5, 0.5, 0.5]]}}, "values": {"formation_energy_eV_per_atom": -0.263, "energy_above_hull_meV_per_atom": 0, "cohesive_energy_eV_per_atom": 4.59, "band_gap_eV": 0.0, "states_at_fermi_level_per_eV_per_atom": 0.63, "unenhanced_sommerfeld_coefficient_mJ_per_K2_per_mol_of_atoms": 1.47, "density_g_per_cm3": 9.28, "volume_Å3_per_atom": 11.06, "magnetic_order": "ferromagnetic", "kind_of_order_is_decided_in_this_method": true, "net_moment_μB_per_formula_unit": 1.33, "dimensions_of_bonding": 3, "is_polar": false, "nearest_neighbours_Å": {"Ni–Ge": 2.49, "Ni–Ni": 2.49, "Ni–Ga": 2.5}, "neighbours": {"Ni1": "4 Ga at 2.50 Å and 8 Ni at 2.51 Å [cuboctahedron]", "Ni2": "8 Ni at 2.49 Å and 4 Ge at 2.50 Å [cuboctahedron]", "Ni3": "8 Ni (2 at 2.49, 4 at 2.50 and 2 at 2.51 Å), 2 Ge at 2.49 Å and 2 Ga at 2.51 Å [cuboctahedron]", "Ga": "12 Ni (4 at 2.50 and 8 at 2.51 Å) [cuboctahedron]", "Ge": "12 Ni (8 at 2.49 and 4 at 2.50 Å) [cuboctahedron]"}, "shortest_distances_of_other_pairs_Å": {"Ga–Ga": 3.54, "Ge–Ge": 3.54, "Ga–Ge": 3.54}, "lowest_mixture_of_other_formulas": [{"formula": "Ni9GaGe2", "space_group": "P4/mmm", "share_of_atoms": 0.5, "formation_energy_eV_per_atom": -0.257, "structure_is_from": "Alexandria"}, {"formula": "Ni9Ga2Ge", "space_group": "P4/mmm", "share_of_atoms": 0.5, "formation_energy_eV_per_atom": -0.268, "structure_is_from": "Alexandria"}], "energy_above_that_mixture_meV_per_atom": -1}, "notes_on_the_results": {"notes": ["Another structure of this formula, one built by analogy with a form of Pt₆GaGe, in space group Fm-3m, lies 2 meV per atom above the crystal, which counts as a tie, and has nearly the same volume.", "DFT often gives a metal weak moments that the real one lacks, so this one's may not be real."]}, "run_times": {"relaxation_and_ground_state": ["The learned potential PET-OMat, first guess at the structure, which DFT may not use (8 atoms): 9 s on 4 vCPUs (AMD EPYC).", "r²SCAN single point, 10 runs (8 atoms): from 5 s (486 k-points, light settings) to 29 s (486 k-points, spin-polarised, light settings) on 4 vCPUs, summing to 2.8 min.", "r²SCAN relaxation (8 atoms, 432 k-points, spin-polarised, 5 steps): 16 s on 4 vCPUs (AMD EPYC 9R45).", "r²SCAN single point with band energies (8 atoms, 968 k-points, bands at 242 k-points, spin-polarised): 15 s on 16 vCPUs (Intel Xeon).", "Together these used 17 vCPU-minutes."]}}